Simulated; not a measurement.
{"formula": "C14H18O7", "space_group": "P2_1", "property": "Bader charges", "method": {"name": "r²SCAN+rVV10, with Bader's analysis of the density", "program": "our DFT code", "known_error": "In our tests on over 100 crystals, our DFT code's and VASP's mean charges of an element differed by 0.01 e in the median, and by about 0.3 e at most, in perchlorates, where our DFT code's match a calculation with all the electrons."}, "notes": ["Sites are numbered by element in the order of the structure's list, and are given only where an element's atoms differ by 0.05 e or more.", "A Bader charge is not an oxidation state: in a salt it's usually smaller, and in an alloy it also counts how the atoms share the space.", "Our own script averages the atoms' charges, and gives any maximum of the density on a bond between two like atoms of a non-metal or metalloid to those atoms.", "The remaining notes are on the crystal's structure and ground state.", "In a crystal of molecules, the gap in r²SCAN+rVV10 was typically 35 to 45% narrower than by G₀W₀ in our tests."], "values": {"mean_charges_e": {"C": 0.39, "H": 0.15, "O": -1.18}, "charges_of_unlike_sites_e": {"C1": 1.02, "C2": 0.45, "C3": 0.51, "C4": -0.05, "C5": -0.05, "C6": -0.05, "C7": 0.5, "C8": 0.56, "C9": -0.02, "C10": 0.5, "C11": 1.71, "C12": 0.52, "C13": -0.05, "C14": -0.06, "H1": 0.63, "H2": 0.04, "H3": 0.09, "H4": 0.05, "H5": 0.05, "H6": 0.05, "H7": 0.09, "H8": 0.03, "H9": 0.02, "H10": 0.06, "H11": 0.63, "H12": 0.08, "H13": 0.04, "H14": 0.04, "H15": 0.08, "H16": 0.05, "H17": 0.08, "H18": 0.66, "O1": -1.15, "O2": -1.18, "O3": -1.13, "O4": -1.24, "O5": -1.12, "O6": -1.19, "O7": -1.23}, "mean_basin_volumes_Å3": {"C": 8.6, "H": 5.8, "O": 14.9}}, "structure": {"cell": {"a": 8.919, "b": 6.127, "c": 12.698, "beta": 102.3}, "sites": [["C", "2a", 0.0295, 0, 0.152], ["C", "2a", 0.1041, 0.2159, 0.7831], ["C", "2a", 0.0995, 0.2191, 0.1934], ["C", "2a", 0.183, 0.698, 0.5845], ["C", "2a", 0.1906, 0.8433, 0.5017], ["C", "2a", 0.2685, 0.7369, 0.688], ["C", "2a", 0.2735, 0.8693, 0.1279], ["C", "2a", 0.2713, 0.1996, 0.2445], ["C", "2a", 0.2838, 0.0287, 0.5219], ["C", "2a", 0.2853, 0.1894, 0.4331], ["C", "2a", 0.3469, 0.7765, 0.0406], ["C", "2a", 0.3527, 0.0864, 0.1653], ["C", "2a", 0.3629, 0.9193, 0.7082], ["C", "2a", 0.3711, 0.0645, 0.6252], ["H", "2a", -0.0084, 0.3565, 0.0553], ["H", "2a", 0.0349, 0.2815, 0.2514], ["H", "2a", 0.0832, 0.5277, 0.9003], ["H", "2a", 0.095, 0.1112, 0.851], ["H", "2a", 0.0955, 0.1171, 0.7109], ["H", "2a", 0.1094, 0.5554, 0.5688], ["H", "2a", 0.1255, 0.8154, 0.4204], ["H", "2a", 0.2153, 0.2989, 0.8001], ["H", "2a", 0.1771, 0.282, 0.4164], ["H", "2a", 0.2607, 0.6279, 0.7538], ["H", "2a", 0.252, 0.2942, 0.058], ["H", "2a", 0.2894, 0.7565, 0.1965], ["H", "2a", 0.3191, 0.3649, 0.2598], ["H", "2a", 0.3798, 0.3067, 0.456], ["H", "2a", 0.4278, 0.9501, 0.7892], ["H", "2a", 0.4443, 0.2079, 0.6407], ["H", "2a", 0.4714, 0.0542, 0.205], ["H", "2a", 0.4537, 0.2138, 0.9847], ["O", "2a", 0.0184, 0.8702, 0.2395], ["O", "2a", 0.0911, 0.3671, 0.1057], ["O", "2a", 0.1155, 0.899, 0.0823], ["O", "2a", 0.2788, 0.746, 0.9483], ["O", "2a", 0.3014, 0.0728, 0.339], ["O", "2a", 0.3538, 0.2252, 0.0754], ["O", "2a", 0.4952, 0.7438, 0.077]], "relaxed_in": "r²SCAN+rVV10", "starting_structure": "a measured one from the Crystallography Open Database"}, "ground_state": {"method": "r²SCAN+rVV10", "program": "our DFT code", "energy_above_hull_meV_per_atom": 223, "magnetic_order": "none"}, "notes_on_the_results": {"notes": ["The basins leave out 3% of the cell, where the density is under 0.001 electrons per bohr³.", "The remaining notes are on the crystal's structure and ground state.", "Its volume ends 6% smaller than in the measured structure from which it began. The calculation leaves out thermal and zero-point expansion."]}, "run_times": {"this_property": ["Our DFT code, r²SCAN+rVV10 single point with Bader charges (78 atoms, 60 k-points): 77 s on 16 vCPUs (Intel Xeon)."]}}